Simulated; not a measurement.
{"formula": "LuBi(BO3)2", "space_group": "R-3", "property": "relaxed structure and formation energy", "method": {"name": "r²SCAN", "program": "dft", "known_error": "On oxides and halides in our tests, it missed measured formation enthalpies by 0.07 eV per atom and volumes by 1% on average. Its competing phases and elements may have used any of our builds. Put on one zero, their energies agreed within 0.13 meV per atom in nine of ten, but about one magnetic run in fifty ended in another state."}, "notes": ["A learned potential took the relaxation's first steps, and DFT finished it. No distortion of lower symmetry was looked for, except any that an order of spins or orbitals brings, so the crystal may be unstable against one.", "The values with spin–orbit coupling rest on a further run, with no atom moved. All the others leave it out. In our tests on four compounds of Pb, formation energies lay 0.12 eV per atom below measured enthalpies on average without the coupling, and 0.03 below with it.", "The hull is built from a list of measured and predicted phases of these elements, in the same method. Most of those were relaxed by a learned potential and then loosely by DFT, which in a few left the potential's cell as it was.", "Without spin–orbit coupling, which lowers free atoms of Tl, Pb, Bi and Po, the cohesive energy is too high.", "Our list of phases has no other structure of this formula, so none was compared.", "With spin–orbit coupling a gap in r²SCAN is usually too narrow, so it needn't be nearer the real one than the gap without."], "values": {"formation_energy_eV_per_atom": -2.648, "energy_above_hull_meV_per_atom": 11, "cohesive_energy_eV_per_atom": 6.25, "band_gap_eV": 4.39, "gap_is_direct": false, "least_direct_gap_eV": 4.53, "density_g_per_cm3": 6.88, "volume_Å3_per_atom": 12.11, "magnetic_order": "none", "formation_energy_with_spin_orbit_eV_per_atom": -2.592, "band_gap_with_spin_orbit_eV": 3.47, "least_direct_gap_with_spin_orbit_eV": 3.6, "dimensions_of_bonding": 3, "is_polar": false, "nearest_neighbours_Å": {"B–O": 1.38, "Lu–O": 2.22, "Bi–O": 2.39}, "neighbours": {"Lu": "6 O at 2.22 Å [LuO₆ octahedron]", "Bi": "6 O at 2.39 Å [BiO₆ octahedron]", "B": "3 O at 1.38 Å", "O": "1 B at 1.38 Å, 1 Lu at 2.22 Å and 1 Bi at 2.39 Å"}, "lowest_mixture_of_other_formulas": [{"formula": "LuBO3", "space_group": "C2/c", "share_of_atoms": 0.5, "formation_energy_eV_per_atom": -3.334, "structure_is_by_analogy": true}, {"formula": "Bi3B5O12", "space_group": "Pnma", "share_of_atoms": 0.286, "formation_energy_eV_per_atom": -2.15, "structure_is_from": "the Materials Project"}, {"formula": "Bi4O3(BO3)2", "space_group": "P2_1/c", "share_of_atoms": 0.214, "formation_energy_eV_per_atom": -1.764, "structure_is_from": "the Materials Project"}], "energy_above_that_mixture_meV_per_atom": 11}, "structure": {"cell": {"a": 5.025, "c": 16.617}, "sites": [["Lu", "3a", 0, 0, 0], ["Bi", "3b", 0, 0, 0.5], ["B", "6c", 0, 0, 0.2528], ["O", "18f", 0.0215, 0.2844, 0.7473]], "relaxed_in": "r²SCAN", "before_relaxation": {"source": "a calculated one, made by putting other elements into a structure from the Materials Project or the Crystallography Open Database and relaxing it with the learned potential PET-OMat", "space_group": "R-3", "cell": {"a": 5.046, "c": 16.718}, "sites": [["Lu", "3a", 0, 0, 0], ["Bi", "3b", 0, 0, 0.5], ["B", "6c", 0, 0, 0.2532], ["O", "18f", 0.0233, 0.286, 0.7469]]}}, "notes_on_the_results": {"notes": ["Through its 6 O, Lu shares corners with 6 Bi and 6 B. Through its 6 O, Bi shares corners with 6 Lu and 6 B. Through its 3 O, B shares corners with 3 Lu and 3 Bi.", "The formation energy is relative to hcp Lu (ferromagnetic in r²SCAN, unlike the real metal; the moments lower that metal by about 25 meV per Lu atom), rhombohedral Bi, α-rhombohedral B and O₂ molecules.", "No moments survive from a start with parallel spins.", "The band gap is indirect, from a point near k = (0.2, 0.15, 0.63) to the zone-boundary point k = (0.5, 0, 0.5). The least direct gap lies at the zone-boundary point k = (0.5, 0, 0.5). Here k is in the reciprocal axes of the conventional cell.", "Without spin–orbit coupling, a wide gap in r²SCAN of an oxide of Bi is typically within about 10% of the measured edge of absorption."]}, "run_times": {"relaxation_and_ground_state": ["The learned potential PET-MAD, first guess at the structure, which DFT may not use (10 atoms): 12 s on 4 vCPUs (AMD EPYC).", "r²SCAN single point, 3 runs (10 atoms): from 6 s (4×4×4 k-mesh) to 19 s (81 k-points, spin-polarised) on 4 vCPUs, summing to 36 s.", "r²SCAN relaxation (10 atoms, 81 k-points, 6 steps): 7 s on 4 vCPUs (AMD EPYC 9R45).", "r²SCAN single point with band energies, 3 runs (10 atoms, 81 k-points): from 7 s (bands at 15 k-points) to 17 s (bands at 92 k-points) on 4 vCPUs (Intel Xeon), summing to 34 s.", "r²SCAN+SOC single point with band energies (10 atoms, 4×4×4 k-mesh, bands at 11 k-points): 14 s on 4 vCPUs (Intel Xeon).", "r²SCAN+SOC single point with band energies (10 atoms, 4×4×4 k-mesh, with a search for the band edges over many further k-points): 7 s on 16 vCPUs (Intel Xeon).", "Together these used 8.7 vCPU-minutes."]}}